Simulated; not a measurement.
{"formula": "CuPt2F12", "space_group": "P-1", "property": "surface energy and work function", "of": {"face": "(0 1 1)", "termination": "F, with F at 0.81 Å and F at 1.48 Å beneath it as cut"}, "method": {"name": "r²SCAN+rVV10 on a slab", "program": "dft", "known_error": "In our r²SCAN tests on four faces of Fe and Ni, work functions were 0.25 to 1.0 eV too low, and Fe's mean surface energy matched measurement; other magnets' are untested."}, "notes": ["The slab was started in the crystal's magnetic order, and no other was tried at the face.", "The surface stress is rough: in our test on one face of a metal, it went from 0.8 to 1.9 N/m with the mesh and the thickness.", "Layers, chains or molecules can stay where the learned potential left them, with forces under the limit, so the outer atoms' moves are unsure.", "The moments are sizes, for each element's outermost atoms, however deep those lie. Each is within a sphere whose radius is about 0.4 of its atom's shortest bond, so a change in that bond at the face changes the value by that alone.", "The cut isn't flat, but goes round some atoms.", "The cut breaks 5.1 Cu–F (1.94 Å) bonds per nm², for the two new faces together.", "The slab is bare and stoichiometric. A learned potential (PET-OMat) chose its cut and starting positions, from which r²SCAN+rVV10 relaxed it. A reconstruction may have been missed, and no other thickness was tried.", "The values leave out spin–orbit coupling.", "The remaining notes are on the crystal's structure and ground state.", "Without a U, r²SCAN+rVV10 can turn an insulating oxide or halide with moments into a metal.", "r²SCAN+rVV10 can give a metal moments that are too large, or that the real one lacks, and can choose the wrong order."], "structure": {"cell": {"a": 4.842, "b": 5.283, "c": 8.258, "alpha": 73.67, "beta": 89.55, "gamma": 63.22}, "sites": [["Cu", "1a", 0, 0, 0], ["Pt", "2i", 0.2518, 0.5052, 0.7479], ["F", "2i", 0.0394, 0.2511, 0.4465], ["F", "2i", 0.0355, 0.2492, 0.1231], ["F", "2i", 0.0439, 0.2502, 0.794], ["F", "2i", 0.4468, 0.7469, 0.7033], ["F", "2i", 0.4561, 0.7505, 0.0418], ["F", "2i", 0.4812, 0.7404, 0.3693]], "relaxed_in": "r²SCAN+rVV10", "starting_structure": "a guess, made by putting other elements into another crystal's structure, and relaxing or resizing it with learned potentials", "slab": {"atoms": 45, "thickness_A": 13.6, "surface_cell": {"a": 4.84, "b": 8.46, "gamma": 74.1}}}, "values": {"surface_energy_J_per_m2": 0.39, "work_function_eV": 8.91, "tensile_surface_stress_averaged_over_directions_N_per_m": 0.3, "outer_atoms_move_out_from_slab_middle_A": {"F": -0.04}, "moment_within_spheres_of_topmost_atoms_μB": {"Cu": 0.82}, "their_moment_within_spheres_in_the_crystal_μB": {"Cu": 1.0}}, "ground_state": {"method": "r²SCAN+rVV10", "program": "dft", "energy_above_hull_meV_per_atom": 0, "magnetic_order": "ferromagnetic"}, "run_times": {"this_property": ["The learned potential PET-OMat, first guess at the structure, which DFT may not use (15 atoms): 16 s on 4 vCPUs (AMD EPYC).", "The learned potential PET-OMat, screening and relaxations of candidate slabs, 5 runs: from 11 s (at most 96 atoms) to 6.5 min (at most 96 atoms, 12 faces) on 16 vCPUs, summing to 18 min.", "r²SCAN+rVV10 relaxation in a fixed cell, 3 runs (spin-polarised, cell with vacuum): from 77 s (30 atoms, 56 k-points, 5 steps) to 30 min (120 atoms, 16 k-points, 6 steps) on 16 vCPUs (Intel Xeon), summing to 39 min.", "r²SCAN+rVV10 single point, 6 runs (spin-polarised): from 1.7 min (15 atoms, 1,188 k-points) to 19 min (120 atoms, 36 k-points, cell with vacuum) on 16 vCPUs (Intel Xeon), summing to 35 min.", "Together these used 24 vCPU-hours.", "These runs were for 3 cuts of its faces together."]}}